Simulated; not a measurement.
{"formula": "OsOCl2", "space_group": "Immm", "property": "band gap and magnetic moments under pressure", "method": {"name": "r²SCAN+rVV10, from cells of slightly less and more volume with the shape and atoms relaxed, at 0 K", "program": "dft", "known_error": "In our tests of r²SCAN on nine mostly stiff crystals without moments, the gap's dE/d ln V was on average 1.0 eV from the measured one and its dE/dP 7 meV per GPa, though a soft crystal's error per GPa can be many times that, and those tests say nothing of a magnet's slopes."}, "notes": ["Its molecules, chains or layers are only weakly bound to one another, so the modulus, and any slope per GPa, is rough.", "The values leave out spin–orbit coupling.", "The remaining notes are on the crystal's structure and ground state.", "Without a U, the gap in r²SCAN+rVV10 of a compound with moments on an open d shell can be several times too narrow.", "r²SCAN+rVV10 can choose the wrong magnetic order, or give one to a crystal that really has none."], "caution": "Some of these results are doubtful; see the notes after them.", "values": {"gap_slope_with_pressure_meV_per_GPa": -18.9, "gap_slope_with_log_volume_eV": 0.57, "least_direct_gap_slope_with_log_volume_eV": 0.52, "log_moment_slope_with_log_volume": 0.27, "hydrostatic_bulk_modulus_GPa": 30.3}, "structure": {"cell": {"a": 3.59, "b": 3.694, "c": 10.991}, "sites": [["Os", "2a", 0, 0, 0], ["O", "2d", 0.5, 0, 0.5], ["Cl", "4j", 0.5, 0, 0.1435]], "relaxed_in": "r²SCAN+rVV10", "starting_structure": "a calculated one from the Materials Project"}, "ground_state": {"method": "r²SCAN+rVV10", "program": "dft", "energy_above_hull_meV_per_atom": 0, "band_gap_eV": 0.64, "magnetic_order": "antiferromagnetic"}, "notes_on_the_results": {"notes": ["With 2% less and more volume (steps of 0.02 in ln V), and the shape and atoms relaxed, in the same magnetic order, the pressure changes by +0.68 and −0.54 GPa, which is a bulk modulus of 30.3 GPa. Each 1% of volume changes a by 0.02%, b by 0.04% and c by 0.94%.", "The r²SCAN+rVV10 gap changes by −12 meV when squeezed and by +11 meV when stretched, so dE/d ln V is 0.57 eV and dE/dP is −18.9 meV per GPa.", "The least direct gap changes by −11 meV when squeezed and by +10 meV when stretched, so its dE/d ln V is 0.52 eV and its dE/dP is −17.1 meV per GPa.", "The integral of the spin density's size, which is 0.20 μB per atom, changes by −0.54% when squeezed and by +0.52% when stretched, so d ln m/d ln V is 0.27.", "A slope of under 1 eV in the volume is within the method's error, so even its sign is unsure.", "The remaining notes are on the crystal's structure and ground state.", "The ground state leaves out spin–orbit coupling, which is strong on Os, and can change or remove the moments, and with them the order and any gap.", "By the formula's charges, its Os has four 5d electrons, and in an octahedron spin–orbit coupling usually leaves such an ion with no moment (J = 0). So the real crystal may well have no moments on Os, and no order of them. In our tests K₂OsBr₆ and Ba₂YIrO₆ kept their moments even with the coupling, though both are really non-magnetic (Warzanowski et al., doi:10.1103/PhysRevB.108.125120, 2023; and Hammerath et al., arXiv:1707.06027, 2017)."]}, "run_times": {"this_property": ["r²SCAN+rVV10 relaxation in a fixed cell, 7 runs (8 atoms, 288 k-points, spin-polarised): from 8 s (1 step) to 19 s (3 steps) on 16 vCPUs (AMD EPYC), summing to 81 s.", "r²SCAN+rVV10 single point with band energies, 3 runs (8 atoms, 288 k-points, bands at 82 k-points, spin-polarised): 11 to 12 s each on 16 vCPUs (AMD EPYC), summing to 35 s.", "Together these used 31 vCPU-minutes."]}}